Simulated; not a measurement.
{"formula": "RbLiBe2Br6", "space_group": "R-3", "property": "spin–orbit splittings at the band edges", "method": {"name": "r²SCAN with spin–orbit coupling", "program": "dft", "known_error": "In our tests on 11 semiconductors with no atom heavier than tellurium, r²SCAN's split-off energies were typically 5% under the measured ones (in Carrier and Wei, arXiv:cond-mat/0403409), while its gaps are usually too narrow, and its spin splittings have had only one test against measurement (Sakano et al., arXiv:1205.3005)."}, "notes": ["The bands, and so the gap, were made self-consistent with spin–orbit coupling, with no atom moved.", "The crystal has an inversion, which with time reversal keeps every level twofold, so no band's spins are split.", "The remaining notes are on the crystal's structure and ground state.", "The gap of a halide in r²SCAN+rVV10 is typically 25 to 35% too narrow, by our tests."], "structure": {"cell": {"a": 6.89, "c": 22.255}, "sites": [["Rb", "3a", 0, 0, 0], ["Li", "3b", 0, 0, 0.5], ["Be", "6c", 0, 0, 0.236], ["Br", "18f", 0.0107, 0.3918, 0.9066]], "relaxed_in": "r²SCAN+rVV10", "starting_structure": "a calculated one from the Alexandria database"}, "values": {"r²SCAN_gap_without_the_coupling_eV": 5.48, "r²SCAN_gap_with_the_coupling_eV": 5.39, "valence_top_at": "Γ", "conduction_bottom_at": "Γ", "valence_spin_splitting_meV": 0, "valence_spin_splitting_coefficient_α_eV_Å": 0, "conduction_spin_splitting_meV": 0, "conduction_spin_splitting_coefficient_α_eV_Å": 0}, "ground_state": {"method": "r²SCAN+rVV10", "program": "dft", "energy_above_hull_meV_per_atom": 72, "magnetic_order": "none"}, "notes_on_the_results": {"notes": ["Without the coupling, neither edge is a threefold level that lies clear of the other bands, so no split-off energy is given."]}, "run_times": {"this_property": ["r²SCAN single point, 2 runs (10 atoms): 6 s (36 k-points) and 13 s (196 k-points) on 4 vCPUs (Intel Xeon).", "r²SCAN single point with band energies, 2 runs (10 atoms, 36 k-points): 13 s (bands at 26 k-points) and 18 s (bands at 51 k-points) on 4 vCPUs (Intel Xeon).", "r²SCAN+SOC single point with band energies (10 atoms, 36 k-points, with a search for the band edges over many further k-points): 10 s on 16 vCPUs (Intel Xeon).", "Together these used 6.0 vCPU-minutes."]}}